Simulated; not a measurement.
{"formula": "Pm2MgTiO6", "space_group": "P2_1/c", "property": "refractive index and optical absorption", "method": {"name": "r²SCAN by independent particles, moved to HSE06's gap, without excitons, local fields, phonons or spin–orbit coupling", "program": "our DFT code", "known_error": "We have no test with 4f electrons held in the core, and in our tests on 54 other crystals with direct gaps over 1.2 eV, it missed the refractive index measured below the gap by 3% on average."}, "notes": ["The 4f electrons of Pm are held in the core, so every transition from or to them is missing, and the real crystal can absorb light below these onsets.", "The onsets share the error of HSE06's gap. In our tests on 35 oxides of early transition metals to which it gave over 4 eV, HSE06's gap was always wider than the measured one, mostly an edge of absorption, by 1.0 eV on average.", "The remaining notes are on the crystal's structure and ground state.", "Pm is calculated as trivalent, with its 4f electrons held in the core, so their moment and levels are left out. Its PAW file is pslibrary's, regenerated with an added f projector that was set by agreement with VASP.", "The gap in r²SCAN is usually too narrow, but the 4f levels that are left out, above all Pr's and Tb's, can really lie inside a wide gap, and make the real one narrower still."], "structure": {"cell": {"a": 5.424, "b": 5.615, "c": 9.452, "beta": 124.96}, "sites": [["Pm", "4e", 0.2359, 0.0555, 0.7491], ["Mg", "2a", 0, 0, 0], ["Ti", "2d", 0.5, 0, 0.5], ["O", "4e", 0.1629, 0.1966, 0.4524], ["O", "4e", 0.2536, 0.7112, 0.4491], ["O", "4e", 0.3498, 0.0286, 0.2566]], "relaxed_in": "r²SCAN", "starting_structure": "a calculated one from the Alexandria database"}, "values": {"refractive_index_at_long_wavelengths": 2.08, "electronic_permittivity": 4.32, "refractive_index_at_589_nm": 2.12, "refractive_index_at_589_nm_by_polarisation": {"at 22° from c": 2.1, "along b": 2.13, "at 13° from a": 2.14}, "birefringence_at_long_wavelengths": 0.037, "birefringence_at_589_nm": 0.04, "abbe_number": 34, "onset_of_direct_absorption_at_1_per_μm_eV": 5.17, "onset_above_band_gap_eV": 0.14, "onset_of_direct_absorption_at_10_per_μm_eV": 5.31, "direct_absorption_at_589_nm_per_μm": 0, "efficiency_of_an_ideal_solar_cell_0.5_μm_thick_by_direct_absorption_percent": 0.0}, "ground_state": {"method": "r²SCAN", "program": "our DFT code", "energy_above_hull_meV_per_atom": 0, "magnetic_order_without_4f_moments": "none"}, "notes_on_the_results": {"notes": ["Every transition is moved up by 1.23 eV, which makes the least direct gap 5.12 eV, as in HSE06. The band gap in HSE06 is 5.03 eV, and without phonons nothing is absorbed between the two.", "The transition across r²SCAN's least direct gap, at Γ, is weak: its Kane energy 2|p|²/m is 0.25 eV, as a mean over polarisations. That is summed over the 2 transitions within about 0.03 eV of the lowest. The first transition at that point whose mean Kane energy is 1 eV or more lies 0.86 eV higher.", "The polarisations' onsets lie close together: their spread, from where one reaches 1 per μm to where all do, is 0.07 eV.", "Up to 12 eV, the mean ε₂, smoothed by 0.1 eV, has peaks of 4.8 at 5.7 eV, 7.2 at 8.8 eV and 7.4 at 10.6 eV."]}, "run_times": {"this_property": ["Our DFT code, HSE06 single point with band energies (20 atoms, 24 k-points, bands at 7 k-points): 3.1 min on 16 vCPUs (Intel Xeon).", "Our DFT code, r²SCAN single point with independent-particle optics (20 atoms, 72 k-points, 36-point k-mesh for the optics, 164 bands, k·p interpolation between the k-points): 2.2 min on 4 vCPUs (Intel Xeon).", "Our DFT code, r²SCAN single point with independent-particle optics (20 atoms, 72 k-points, 1 k-point for the optics, 63 empty bands): 46 s on 4 vCPUs (Intel Xeon).", "Together these used 61 vCPU-minutes."]}}